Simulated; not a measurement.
{"formula": "Y3AlSe2", "space_group": "Immm", "property": "band gap", "method": {"name": "HSE06, without phonons or spin–orbit coupling", "program": "dft", "known_error": "In our tests HSE06 closed several narrow gaps, of up to 0.3 eV, and an optical one of 0.75 eV. A zero can also be false where the real crystal has a lower symmetry."}, "notes": ["The calculation keeps the crystal's symmetry, so it could miss a gap that needs orbitals or charges to order, or atoms to pair."], "structure": {"cell": {"a": 3.971, "b": 5.851, "c": 12.83}, "sites": [["Y", "2a", 0, 0, 0], ["Y", "4i", 0, 0, 0.3301], ["Al", "2d", 0.5, 0, 0.5], ["Se", "4j", 0.5, 0, 0.1673]], "relaxed_in": "r²SCAN+rVV10", "starting_structure": "a calculated one from the Alexandria database"}, "values": {"band_gap_eV": 0.0}, "ground_state": {"method": "r²SCAN+rVV10", "program": "dft", "energy_above_hull_meV_per_atom": 45, "band_gap_eV": 0.0, "magnetic_order": "none"}, "run_times": {"this_property": ["HSE06 single point with band energies (6 atoms, 135 k-points, bands at 10 k-points): 17 s on 16 vCPUs (AMD EPYC)."]}}